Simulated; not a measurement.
{"fragment": "NH3", "formula": "H3N", "face": "Rh(111)", "about": "Part of a network of reactions for the thermal atomic layer deposition of Rh on itself. The slab was cut from the crystal at rev-vdW-DF2's lattice (a = 3.811 Å), and is 6.6 Å thick, with its lowest 50% of atoms held. In rev-vdW-DF2's tests of this slab with Cl, CO and an adatom, a finer k-mesh than the energies' moved an energy of adsorption by up to 0.01 eV (0.6%), a wider cell (where the site was the same) by 0.04 eV (2.1%), and more held layers by 0.06 eV (3.0%), where the percentages are of those energies' mean size. The clean slab has no moment in rev-vdW-DF2, but r²SCAN+rVV10 has a magnetic state that is 3 meV an atom lower, which isn't used.", "method": "Plane-wave PAW DFT. rev-vdW-DF2 made the structures and vibrations, from starts that learned potentials proposed, and r²SCAN+rVV10, optB88-vdW and RPBE are single points on those structures. optB88-vdW is close kin to rev-vdW-DF2, so their agreement shows little, and RPBE has no dispersion, so it binds large fragments too weakly. A star marks what is adsorbed. Each fragment is alone in its cell on a clean face, where a film that grows is crowded and rough. Energies are electronic, with no zero-point energy unless they say so. The slab is Rh64, with its lowest 32 atoms held, in a cell of 1.01 nm² by 22.5 Å, with a dipole correction. Its k-mesh is 2×2 shifted for structures and 3×3 shifted for energies, which are extrapolated from a Gaussian smearing of 0.2 eV. Each energy had a search for lower electronic states. rev-vdW-DF2's also tested for a magnet, and the other methods have spin only where it found one. Free molecules and solids were relaxed in rev-vdW-DF2 too, in cells and meshes of their own, and each method has one cutoff for them and the slab. Atoms count as bonded within 1.22 times the sum of their covalent radii plus 0.1 Å, and hollows of different stacking aren't told apart. Wavenumbers are with the slab held still, so by the reduced mass the stretch of a bond to one of its atoms is too low, by up to about half where that atom is much the lighter.", "search": "The learned potential PET-MAD relaxed 32 starts, which were made by docking it at random sites. It then tried 16 changes to the lowest. Another learned potential relaxed 96 more starts. DFT relaxed 1 of the proposed structures.", "known_errors": ["Against 9 binding energies of H, O and small molecules on Ru, Rh and Ir, derived from measurements, the mean absolute error was 0.33 eV (29% of the mean size) in rev-vdW-DF2, 0.49 (43%) in r²SCAN+rVV10, 0.33 (29%) in optB88-vdW and 0.29 (25%) in RPBE. In rev-vdW-DF2, all of them were too strong. RPBE's error is mostly that of NH₃ and two alkanes, which it binds too weakly or not at all. In rev-vdW-DF2, 7 differences between them of over 0.2 eV (0.61 on average) were 25% off, and 100% had the right sign. So rev-vdW-DF2 missed our pass mark (0.2 eV and 25%, with differences under 50% off and 85% right in sign). Trends between faces are barely tested. No measured case had a halogen, a precursor or a large ligand, or was on Mo or a compound.", "A random 75 early fragments were searched again, about three times as hard and from another seed. In rev-vdW-DF2 that found a state over 0.1 eV lower (3% of a mean formation energy) in 6 of them, by at most 0.8 eV. The larger ones among them had had about 50 to 65 starts on PET-MAD, where later ones have 112."], "adsorption_energy_eV": {"reaction": "NH3(g) → NH3*", "rev-vdW-DF2": -1.14, "r²SCAN+rVV10": -1.26, "optB88-vdW": -1.13, "RPBE": -0.59, "range": "0.67 eV, 65% of their mean size (0.13 eV without RPBE)", "signs": "agree"}, "desorption": {"about": "Whole, by detailed balance with an ideal gas, assuming that every collision sticks with no barrier, on 15 sites a nm². It may react sooner. The adsorbate's atoms vibrate harmonically on a rigid slab, with imaginary modes and those under 50 cm⁻¹ raised to that, which understates the entropy of what is loosely bound.", "°C": [200, 300, 400], "rev-vdW-DF2_zero_point_change_on_adsorbing_eV": 0.11, "free_energy_of_adsorption_at_10_Pa_eV": {"rev-vdW-DF2": [0.0, 0.22, 0.43], "r²SCAN+rVV10": [-0.12, 0.1, 0.31], "optB88-vdW": [0.01, 0.22, 0.44], "RPBE": [0.55, 0.77, 0.98]}, "log10_rate_constant_per_s": {"rev-vdW-DF2": [4.3, 6.2, 7.5], "r²SCAN+rVV10": [3.0, 5.1, 6.5], "optB88-vdW": [4.4, 6.2, 7.5], "RPBE": [10.1, 11.0, 11.6], "range": [7.1, 5.9, 5.1], "range_without_RPBE": [1.4, 1.1, 1.0]}}, "in_rev-vdW-DF2": {"bonded": "N to 1 Rh", "bonds_to_the_slab_Å": {"N1–Rh(s)": [2.14]}, "own_bonds_Å": {"N1–H2": 1.02, "N1–H3": 1.02, "N1–H4": 1.02}, "bader_charge_e": 0.19, "bader_charges_e": {"N1": -0.98, "H2": 0.39, "H3": 0.39, "H4": 0.39}, "work_function_eV": {"clean": 5.43, "with_it": 4.49}, "d_band_centre_of_the_bonded_atoms_when_clean_eV": -1.77, "largest_move_of_a_slab_atom_Å": 0.11, "wavenumbers_cm-1": "67 109 112 355 611 612 1142 1577 1577 3313 3430 3432", "structure_Å": "N1 0.00 0.00 2.25; H2 -0.70 0.67 2.60; H3 -0.24 -0.94 2.60; H4 0.92 0.26 2.61; Rh(s) 0.02 -0.01 0.11"}, "run_times": ["a search for a fragment's poses with the learned potential PET-MAD (68 atoms): 59 s on 16 vCPUs (AMD EPYC).", "relaxations with a learned potential, and not DFT (68 atoms): 11 s on one shared H100.", "rev-vdW-DF2 relaxation of a slab, 2 runs (64 to 68 atoms): 27 to 43 s each on 16 vCPUs (AMD EPYC).", "rev-vdW-DF2 single point on a slab, with a search for lower electronic states, 3 runs (64 to 68 atoms): 21 to 254 s each on 16 vCPUs (AMD EPYC).", "r²SCAN+rVV10 single point on a slab, with a search for lower electronic states, 2 runs (64 to 68 atoms): 103 to 139 s each on 16 vCPUs (AMD EPYC).", "optB88-vdW single point on a slab, with a search for lower electronic states, 2 runs (64 to 68 atoms): 43 to 44 s each on 16 vCPUs (AMD EPYC).", "RPBE single point on a slab, with a search for lower electronic states, 2 runs (64 to 68 atoms): 26 to 41 s each on 16 vCPUs (AMD EPYC).", "rev-vdW-DF2 force constants of an adsorbate by finite differences in the DFT code (68 atoms): 257 s on 16 vCPUs (AMD EPYC)."]}